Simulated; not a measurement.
{"formula": "Ba2Au3In2", "space_group": "C2/m", "property": "relaxed structure and formation energy", "method": {"name": "r²SCAN", "program": "dft", "known_error": "On alloys and other crystals with few anions or none in our tests, it missed measured formation enthalpies by 0.05 eV per atom and volumes by 1.5% on average. Its competing phases and elements may have used any of our builds. Put on one zero, their energies agreed within 0.13 meV per atom in nine of ten, but about one magnetic run in fifty ended in another state."}, "notes": ["A learned potential took the relaxation's first steps, and DFT finished it. No distortion of lower symmetry was looked for, except any that an order of spins or orbitals brings, so the crystal may be unstable against one.", "The values with spin–orbit coupling rest on a further run, with no atom moved. All the others leave it out.", "The hull is built from a list of measured and predicted phases of these elements, in the same method. Most of those were relaxed by a learned potential and then loosely by DFT, which in a few left the potential's cell as it was.", "In our tests the cohesive energies of 22 transition metals missed by 0.4 eV per atom on average, and a compound carries its elements' errors in proportion.", "The states at the Fermi level are averaged over about 0.1 eV.", "A label such as Ba1 counts that element's sites, in the structure's order.", "The formation energy is relative to bcc Ba, fcc Au and tetragonal In.", "Our list of phases has no other structure of this formula, so none was compared."], "values": {"formation_energy_eV_per_atom": -0.637, "energy_above_hull_meV_per_atom": 91, "cohesive_energy_eV_per_atom": 3.37, "band_gap_eV": 0.0, "states_at_fermi_level_per_eV_per_atom": 0.43, "unenhanced_sommerfeld_coefficient_mJ_per_K2_per_mol_of_atoms": 1.02, "density_g_per_cm3": 8.44, "volume_Å3_per_atom": 30.79, "magnetic_order": "none", "formation_energy_with_spin_orbit_eV_per_atom": -0.638, "band_gap_with_spin_orbit_eV": 0.0, "states_at_fermi_level_with_spin_orbit_per_eV_per_atom": 0.42, "dimensions_of_bonding": 3, "is_polar": false, "nearest_neighbours_Å": {"Au–In": 2.75, "Au–Au": 2.78, "Ba–Au": 3.33}, "neighbours": {"Ba1": "7 Au at 3.33 to 3.72 Å and 1 In at 3.65 Å", "Ba2": "6 Au at 3.36 to 3.52 Å and 5 In (2 at 3.72, 2 at 3.75 and 1 at 3.78 Å)", "Au1": "4 In (3 at 2.75 and 1 at 2.84 Å) and 3 Ba (1 at 3.36 and 2 at 3.52 Å)", "Au2": "3 In (2 at 2.76 and 1 at 2.84 Å) and 4 Ba (1 at 3.33, 2 at 3.42 and 1 at 3.43 Å)", "Au3": "1 Au at 2.78 Å, 1 In at 2.84 Å (Au–Au–In 141°) and 6 Ba (2 at 3.39, 2 at 3.51 and 2 at 3.72 Å)", "In1 and In2": "4 Au at 2.75 to 2.84 Å, 2 In at 3.50 Å and 3 Ba at 3.65 to 3.78 Å"}, "lowest_mixture_of_other_formulas": [{"formula": "BaAu2", "space_group": "P6/mmm", "share_of_atoms": 0.536, "formation_energy_eV_per_atom": -0.816, "structure_is_from": "the Materials Project"}, {"formula": "BaAuIn3", "space_group": "I4mm", "share_of_atoms": 0.357, "formation_energy_eV_per_atom": -0.616, "structure_is_by_analogy": true}, {"formula": "BaIn2", "space_group": "Imma", "share_of_atoms": 0.107, "formation_energy_eV_per_atom": -0.655, "structure_is_from": "the Materials Project"}], "energy_above_that_mixture_meV_per_atom": 91}, "structure": {"cell": {"a": 16.677, "b": 4.741, "c": 13.246, "beta": 124.61}, "sites": [["Ba", "4i", 0.1117, 0, 0.4546], ["Ba", "4i", 0.2265, 0, 0.8387], ["Au", "4i", 0.0975, 0, 0.9617], ["Au", "4i", 0.3438, 0, 0.6938], ["Au", "4i", 0.4395, 0, 0.3724], ["In", "4i", 0.1094, 0, 0.1776], ["In", "4i", 0.4498, 0, 0.1659]], "relaxed_in": "r²SCAN", "before_relaxation": {"source": "a calculated one from the Alexandria database", "space_group": "C2/m", "cell": {"a": 16.846, "b": 4.759, "c": 13.441, "beta": 124.58}, "sites": [["Ba", "4i", 0.1108, 0, 0.455], ["Ba", "4i", 0.2274, 0, 0.839], ["Au", "4i", 0.101, 0, 0.9638], ["Au", "4i", 0.3422, 0, 0.6909], ["Au", "4i", 0.4356, 0, 0.3724], ["In", "4i", 0.1072, 0, 0.1764], ["In", "4i", 0.4498, 0, 0.1688]]}}, "notes_on_the_results": {"notes": ["No lower state came from starting with parallel spins."]}, "run_times": {"relaxation_and_ground_state": ["The learned potential PET-MAD, first guess at the structure, which DFT may not use (14 atoms): 10 s on 4 vCPUs (AMD EPYC).", "r²SCAN single point (14 atoms, 24 k-points, spin-polarised): 43 s on 4 vCPUs (Intel Xeon).", "r²SCAN single point, 4 runs (14 atoms): from 13 s (108 k-points, light settings) to 26 s (225 k-points) on 16 vCPUs (Intel Xeon), summing to 82 s.", "r²SCAN relaxation (14 atoms, 108 k-points, 6 steps): 36 s on 16 vCPUs (Intel Xeon).", "r²SCAN single point with band energies (14 atoms, 108 k-points, bands at 178 k-points): 16 s on 16 vCPUs (AMD EPYC).", "r²SCAN single point with density of states (14 atoms, 54 k-points, 432-point k-mesh for the density of states): 9 s on 16 vCPUs (AMD EPYC).", "r²SCAN+SOC single point with density of states (14 atoms, 54 k-points, 432-point k-mesh for the density of states): 44 s on 16 vCPUs (AMD EPYC).", "Together these used 53 vCPU-minutes."]}}